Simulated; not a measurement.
{"formula": "Ba8Al10O5(BO3)12", "space_group": "P-1", "property": "point defect", "of": {"defect": "Mg on Al's site", "site": ["Al", "2i", 0.3973, 0.3659, 0.1866]}, "method": {"name": "r²SCAN supercell at one k-point, searched from several starting structures in PBEsol, corrected for its size, and set against HSE06's band edges", "program": "VASP 6.6.1, with our DFT code for the band edges and the permittivity, and pydefect 0.10.1 for the correction", "known_error": "Twenty-four acceptors' levels were 0.26 eV from measured ones on average, and mostly too deep, and localised holes were up to 0.8 eV too deep; formation energies were 0.5 eV off for Schottky and Frenkel pairs, nearly all in halides, and a like calculation of neutral oxygen vacancies was 0.8 eV off."}, "notes": ["Charges from +1 to −1 were calculated, in a supercell of 71 atoms whose images lie 9.3 Å apart. There, at one mean-value k-point, away from Γ, VASP relaxed ten defect structures with PBEsol, and then, with r²SCAN, the best at each charge that the defect held. A relaxation stops, often at its first step in the second functional, once it is predicted to gain under 4 meV more in the first or 8 meV in the second, and that gain is counted. One that runs out of steps may have up to 50 meV left. The size correction (after Kumagai and Oba) uses a static permittivity of 7.8 to 8.7 by axis. Of three sites it is on the one that is lowest at a charge of −1, by 0.33 and 0.69 eV in PBEsol. Its other charges were started only there, and on another site its levels may differ. Of the five sites that Al has, only three were calculated.", "The remaining notes are on the crystal's structure and ground state.", "The gap in r²SCAN is typically 20 to 30% too narrow, by our tests."], "caution": "Some of these results are doubtful; see the notes after them.", "values": {"host_band_gap_eV": 6.25, "stable_charges": [0, -1], "further_charges_may_be_stable": true, "transition_levels": [{"charges": "0/-1", "above_valence_band_eV": 1.81, "below_conduction_band_eV": 4.44, "kind": "hole localised at the defect"}], "formation_energy_with_fermi_level_at_valence_band_top_eV": {"0": 1.28, "-1": 3.08}, "formation_energy_with_fermi_level_in_mid_gap_eV": -0.04, "growth_for_these_energies": {"favours_the_defect": "most", "chemical_potentials_from_elements_at_0_K_eV": {"Mg": -5.02, "Al": -6.68}, "in_equilibrium_with": ["O₂ gas at 1000 K and 1 bar", "solid Ba₆Al₄(B₆O₁₃)(B₆O₁₄)(BO₃)₂", "solid MgAl₂O₄ from the Materials Project", "solid Ba₂Mg(BO₃)₂ from the Materials Project"]}, "unpaired_electrons": {"0": 1, "-1": 0}, "capture_of_a_carrier": {"charge_before": 0, "captures": "electron", "zero_phonon_line_eV": 4.44, "relaxation_energy_eV": 1.67, "mean_phonon_energy_meV": 82, "huang_rhys_factor": 20.2, "classical_barrier_to_nonradiative_capture_eV": 1.15, "emission_peak_if_radiative_eV": 2.77, "emission_width_at_300_K_eV": 0.91}}, "structure": {"cell": {"a": 9.255, "b": 9.823, "c": 11.109, "alpha": 76.17, "beta": 73.37, "gamma": 78.04}, "sites": [["Ba", "2i", 0.2764, 0.448, 0.8558], ["Ba", "2i", 0.2891, 0.5565, 0.443], ["Ba", "2i", 0.2897, 0.072, 0.4465], ["Ba", "2i", 0.3041, 0.9251, 0.8476], ["Al", "2i", 0.0481, 0.1605, 0.0073], ["Al", "2i", 0.0797, 0.292, 0.7068], ["Al", "2i", 0.0839, 0.7888, 0.7035], ["Al", "2i", 0.3696, 0.863, 0.2045], ["Al", "2i", 0.3973, 0.3659, 0.1866], ["B", "2i", 0.0605, 0.9243, 0.3369], ["B", "2i", 0.0685, 0.426, 0.3344], ["B", "2i", 0.3195, 0.151, 0.0915], ["B", "2i", 0.3823, 0.6585, 0.0601], ["B", "2i", 0.401, 0.2154, 0.6562], ["B", "2i", 0.4035, 0.7153, 0.645], ["O", "1a", 0, 0, 0], ["O", "2i", 0.0344, 0.562, 0.3595], ["O", "2i", 0.0372, 0.0622, 0.3529], ["O", "2i", 0.053, 0.6355, 0.6663], ["O", "2i", 0.0594, 0.1353, 0.6659], ["O", "2i", 0.0593, 0.2857, 0.8665], ["O", "2i", 0.0746, 0.7686, 0.8643], ["O", "2i", 0.2041, 0.8472, 0.3304], ["O", "2i", 0.214, 0.3568, 0.3209], ["O", "2i", 0.2408, 0.1173, 0.0185], ["O", "2i", 0.2741, 0.3138, 0.6346], ["O", "2i", 0.2756, 0.8153, 0.6274], ["O", "2i", 0.3243, 0.2898, 0.0887], ["O", "2i", 0.3624, 0.7981, 0.0747], ["O", "2i", 0.3814, 0.554, 0.1672], ["O", "2i", 0.3953, 0.0429, 0.1674], ["O", "2i", 0.4039, 0.6351, 0.939], ["O", "2i", 0.4217, 0.5838, 0.6215], ["O", "2i", 0.4371, 0.0916, 0.6162], ["O", "2i", 0.4831, 0.2482, 0.7308], ["O", "2i", 0.4957, 0.2475, 0.3013]], "relaxed_in": "r²SCAN", "starting_structure": "a calculated one from the Materials Project"}, "ground_state": {"method": "r²SCAN", "program": "our DFT code", "energy_above_hull_meV_per_atom": 0, "magnetic_order": "none"}, "notes_on_the_results": {"notes": ["Aligned by the mean electrostatic potential, HSE06's valence-band top lies 0.87 eV below r²SCAN's, and its conduction-band bottom 0.28 eV above r²SCAN's, whose gap is 5.10 eV with the supercell's settings. Unless it is said below, a deep level stays put while those edges move, so its depth changes by that edge's shift.", "At the level (0/−1) the hole is localised on a pair of O that were 2.83 Å apart. Its energy is taken from the orbital that it empties, in the distorted cell with that orbital filled, since r²SCAN would spread it out, and moves with the valence-band top from r²SCAN to HSE06. It isn't known whether the defect can turn positive, since no starting structure put a second hole into the first one's distortion.", "At a charge of −1, it has 5 O at 1.94 to 2.16 Å, where Al had 5 O at 1.79 to 1.97 Å. At a charge of 0 the defect has the localised hole. It is shared by two O, which close from 2.83 to 2.32 Å and hold 44% and 40% of its orbital.", "At a charge of 0 the defect can capture an electron from the conduction-band bottom, which frees 4.44 eV. The atoms then move, by 4.0 amu^½ Å in mass-weighted distance, and give 1.67 eV to phonons, so the emission peaks at 2.77 eV. Of that relaxation, 0.46 eV is the correction for the cell's size, mostly for the ions' polarisation beyond it. The motion and its forces are only those within the cell. By the forces that set off that motion, the phonons' mean energy is 82 meV, and so the Huang–Rhys factor is 20. That makes the band 0.87 eV wide at half its height in the cold, and 0.91 eV at 300 K. The two states' parabolas cross 1.2 eV up, which is the classical barrier to capture without light. Any error in HSE06's gap passes into these energies. Stiff modes rule the phonons' mean energy, so the Huang–Rhys factor is a lower bound. The electron is taken from its band's edge, though by this method it first traps itself in this crystal, by 0.33 eV, which would lower the zero-phonon line by as much. In our tests in GaN, this method's emission peaks were 0.15 to 0.9 eV too low.", "By this method a hole also traps itself in the perfect crystal, by 1.33 eV, so no more than the rest of its depth binds it to the defect.", "O₂ is taken as no richer than at 1000 K and 1 bar, and all else is at 0 K. With the Fermi level less than 3.16 eV below the conduction-band bottom its energy is below zero, so it would form until it had pushed the Fermi level back.", "Only the nearest neighbours are listed, so longer bonds may be left out. HSE06 often makes so wide a gap too narrow, by a few tenths of an eV or, in the widest, by over 2 eV, so levels may lie further from one edge or both than is given, and one just inside the true gap may be missed. The edges' error also passes into the formation energies of charged states, and of those with a shallow or localised carrier."]}, "run_times": {"this_property": ["Our DFT code, r²SCAN single point (71 atoms, 12 k-points): 17 s on 16 vCPUs (AMD EPYC).", "Our DFT code, HSE06 single point with band energies (71 atoms, 6 k-points, bands at 3 k-points): 6.1 min on 32 vCPUs (AMD EPYC).", "Our DFT code, r²SCAN single point with band energies (71 atoms, 36 k-points, bands at 4 k-points): 32 s on 16 vCPUs (AMD EPYC).", "Our DFT code, r²SCAN DFPT Γ-point phonons, permittivity and Born charges with their ground state (71 atoms, 12 k-points, further k-points of its own for the field's response): 5.9 min on 16 vCPUs (AMD EPYC).", "pydefect, finite-size charge corrections, 20 runs: 2 to 3 s each on 4 vCPUs, summing to 44 s.", "Its runs, timed or not, include those on the perfect crystal, and any on an element, but not those behind its hull of competing phases."]}}